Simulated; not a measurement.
{"formula": "Ge(IO3)4", "space_group": "P-1", "property": "refractive index and optical absorption", "method": {"name": "r²SCAN+rVV10 by independent particles, moved to HSE06's gap, without excitons, local fields, phonons or spin–orbit coupling", "program": "dft", "known_error": "In our tests on 54 crystals with direct gaps over 1.2 eV, it missed the refractive index measured below the gap by 3% on average, while Abbe numbers were about a quarter too high, and absorption near the edge was often only half the measured."}, "notes": ["Local fields would lower the index and the absorption most for light polarised perpendicular to its layers. In our tests on four layered semiconductors, that index less the one within the layers was 0.2 to 0.6 too high, so a large birefringence may be half the real one, and a small one many times too small or of the wrong sign. If p, d or f levels of I form a band edge, spin–orbit coupling mixes them, which can brighten a weak or forbidden transition, though not one that parity forbids, and can shrink the spread between polarisations.", "Coordinates of k are in the reciprocal axes of the conventional cell.", "The remaining notes are on the crystal's structure and ground state.", "The gap in r²SCAN+rVV10 is typically 20 to 30% too narrow, by our tests."], "caution": "Some of these results are doubtful; see the notes after them.", "structure": {"cell": {"a": 4.824, "b": 6.325, "c": 8.041, "alpha": 86.67, "beta": 88.79, "gamma": 88.49}, "sites": [["Ge", "1a", 0, 0, 0], ["I", "2i", 0.0095, 0.2956, 0.661], ["I", "2i", 0.4949, 0.2232, 0.2459], ["O", "2i", 0.1554, 0.2277, 0.8717], ["O", "2i", 0.168, 0.5553, 0.6264], ["O", "2i", 0.1926, 0.0557, 0.1938], ["O", "2i", 0.2676, 0.1438, 0.55], ["O", "2i", 0.2979, 0.8129, 0.9458], ["O", "2i", 0.3388, 0.4701, 0.1831]], "relaxed_in": "r²SCAN+rVV10", "starting_structure": "a guess, made by putting other elements into another crystal's structure, and relaxing or resizing it with learned potentials"}, "values": {"refractive_index_at_long_wavelengths": 2.08, "electronic_permittivity": 4.31, "refractive_index_at_589_nm": 2.14, "refractive_index_at_589_nm_by_polarisation": {"at 31° from a": 2.02, "at 37° from c": 2.17, "at 17° from b": 2.22}, "birefringence_at_long_wavelengths": 0.177, "birefringence_at_589_nm": 0.196, "abbe_number": 24, "onset_of_direct_absorption_at_1_per_μm_eV": 4.54, "onset_above_band_gap_eV": 0.25, "onset_of_direct_absorption_at_10_per_μm_eV": 4.85, "direct_absorption_at_589_nm_per_μm": 0, "efficiency_of_an_ideal_solar_cell_0.5_μm_thick_by_direct_absorption_percent": 0.0}, "ground_state": {"method": "r²SCAN+rVV10", "program": "dft", "energy_above_hull_meV_per_atom": 20, "magnetic_order": "none"}, "notes_on_the_results": {"notes": ["Every transition is moved up by 0.93 eV, which makes the least direct gap 4.54 eV, as in HSE06. The band gap in HSE06 is 4.30 eV, and without phonons nothing is absorbed between the two.", "The transition across r²SCAN+rVV10's least direct gap, at a point near k = (0.3, 0.5, −0.17), is weak: its Kane energy 2|p|²/m is 0.44 eV, as a mean over polarisations. The first transition at that point whose mean Kane energy is 1 eV or more lies 0.89 eV higher.", "Some polarisation reaches 1 per μm at 4.54 eV, and at 4.64 eV all of them do, a spread of 0.10 eV. The first polarisation lies at 47° from b and the last at 46° from c, 85° apart.", "Up to 12 eV, the mean ε₂, smoothed by 0.1 eV, has a peak of 6.5 at 5.9 eV.", "Spin–orbit coupling, which is left out, narrows the least direct gap by 0.06 eV, and may move the onsets by as much.", "The onsets share the error of HSE06's gap. In our tests on crystals other than halides to which it gave 4 to 6 eV, HSE06 missed 14 measured band gaps by 0.4 eV on average, nearly always too narrow, and 28 edges of absorption by as much, either way."]}, "run_times": {"this_property": ["HSE06 single point with band energies (17 atoms, 24 k-points, bands at 7 k-points): 40 s on 16 vCPUs (Intel Xeon).", "r²SCAN+rVV10 single point with independent-particle optics (17 atoms, 72 k-points, 36-point k-mesh for the optics, 130 bands, k·p interpolation between the k-points): 34 s on 16 vCPUs (Intel Xeon).", "r²SCAN+rVV10 single point with independent-particle optics (17 atoms, 72 k-points, 1 k-point for the optics, 31 empty bands): 24 s on 16 vCPUs (Intel Xeon).", "Together these used 26 vCPU-minutes."]}}